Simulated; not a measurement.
{"formula": "La8NiAu2", "space_group": "C2/m", "property": "plasma frequency and Fermi velocity", "method": {"name": "r²SCAN", "program": "The DFT code and BoltzTraP2 26.3.1", "known_error": "In our tests on 28 metals, its plasma frequencies missed the measured ones by 13% in the median and were mostly too high, most of all in the magnets Fe and FeSn, at 1.7 and 2.6 times the measured."}, "notes": ["BoltzTraP2 interpolated the bands from 1403 irreducible k-points. The sums over the Fermi surface are at 300 K, without spin–orbit coupling. The plasma frequency is Drude's, unscreened. All electrons are taken to have one mean free path λ, which isn't calculated. Correlations that make electrons heavier are left out."], "structure": {"cell": {"a": 19.203, "b": 5.19, "c": 7.025, "beta": 109.38}, "sites": [["La", "4i", 0.0877, 0, 0.4571], ["La", "4i", 0.1676, 0, 0.0076], ["La", "4i", 0.297, 0, 0.6609], ["La", "4i", 0.4791, 0, 0.1972], ["Ni", "2a", 0, 0, 0], ["Au", "4i", 0.3298, 0, 0.2612]], "relaxed_in": "r²SCAN", "starting_structure": "a calculated one from the Alexandria database"}, "values": {"plasma_frequency_eV": 2.36, "rms_fermi_velocity_1e5_m_per_s": 2.74, "resistivity_times_mean_free_path_1e-16_ohm_m2": 25.8, "lowest_plasma_frequency_eV": 2.1, "highest_plasma_frequency_eV": 2.51, "resistivity_times_mean_free_path_along_best_axis_1e-16_ohm_m2": 23.9, "resistivity_times_mean_free_path_along_worst_axis_1e-16_ohm_m2": 30.4}, "ground_state": {"method": "r²SCAN", "program": "dft", "energy_above_hull_meV_per_atom": 34, "magnetic_order": "none"}, "notes_on_the_results": {"notes": ["The plasma frequency is 2.51 eV at 9° from c, 2.45 along b and 2.10 at 9° from the normal to the bc plane, with a root mean square of 2.36. On their own k-mesh, these sums have 0.85 states per eV and atom at the Fermi level.", "The resistivity times λ is 23.9 × 10⁻¹⁶ Ω m² along b, 24.0 at 9° from c and 30.4 at 9° from the normal to the bc plane, with a harmonic mean of 25.8."]}, "run_times": {"this_property": ["r²SCAN single point with band energies, 8 runs (11 atoms, 144 k-points): from 18 s (bands at 70 k-points) to 53 s (bands at 320 k-points) on 16 vCPUs (AMD EPYC), summing to 5.6 min.", "BoltzTraP2, band interpolation and Boltzmann transport, 4 runs (11 atoms): from 3 s (9 bands, 70 irreducible k-points) to 10 s (10 bands, 1,403 irreducible k-points) on 4 vCPUs (AMD EPYC), summing to 23 s.", "Together these used 91 vCPU-minutes."]}}